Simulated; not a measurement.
{"formula": "WRuB", "space_group": "C2/m", "property": "optical response and colour of a metal", "method": {"name": "r²SCAN", "program": "dft", "known_error": "In our tests on 21 metals, its reflectance near 633 nm missed the measured one by 4 percentage points in the median, but by 19 to 28 in copper, TiN and AuAl₂, and in an earlier test by 38 in VN."}, "notes": ["The spectrum is that of independent particles, without local fields or spin–orbit coupling. The free electrons' damping isn't calculated, but taken as 0.1 eV. The transitions between bands are smeared by 0.1 eV, and their lifetimes, which would smooth peaks and dips, are left out.", "A reflectance is a flat surface's at normal incidence, and the colour is that of its mirror reflection in daylight. They and ε are means over polarisations. The film is free-standing and has that mean ε, and the sunlight is AM1.5G. The sphere is far smaller than the wavelength, and a value for a range is a mean over photon energy. The dip is the lowest clear local minimum from 390 to 750 nm, and its place is only rough.", "The lowest plasmon is taken as the first energy at which ε₁ rises through zero with an ε₂ under 2, or under 5 if that zero is sharp."], "values": {"unscreened_plasma_energy_of_free_electrons_eV": 4.92, "least_unscreened_plasma_energy_over_polarisations_eV": 4.44, "polarisation_of_plasmon_and_onset": "in the direction in which the crystal conducts best", "lowest_plasmon_eV": null, "interband_onset_eV": null, "reflectance_percent": {"450 nm": 56, "550 nm": 57, "633 nm": 53, "650 nm": 53}, "permittivity_at_633_nm": {"ε1": 15, "ε2": 26}, "dip_in_reflectance": {"wavelength_nm": 700, "reflectance_percent": 52}, "interband_ε2": {"0.5 eV": 47, "0.75 eV": 38, "1 eV": 37, "1.25 eV": 28, "1.5 eV": 23, "2 eV": 26, "3 eV": 25, "5 eV": 15}, "colour_CIELAB": {"L*": 80, "a*": -2, "b*": 0, "C*": 2}, "sunlight_absorbed_by_an_opaque_piece_percent": 42, "daylight_through_a_10_nm_film_percent": 14, "width_of_hyperbolic_range_eV": 0.0, "absorption_of_a_small_sphere_in_water_um2_per_um3": {"400 to 700 nm": 8.2, "700 to 1350 nm": 4.4}, "mean_interband_ε2_from_800_to_2500_nm": 34}, "structure": {"cell": {"a": 10.699, "b": 2.907, "c": 4.547, "beta": 101.23}, "sites": [["W", "4i", 0.1452, 0, 0.3232], ["Ru", "4i", 0.424, 0, 0.2186], ["B", "4i", 0.2328, 0, 0.8848]], "relaxed_in": "r²SCAN", "starting_structure": "a calculated one from the Alexandria database"}, "ground_state": {"method": "r²SCAN", "program": "dft", "energy_above_hull_meV_per_atom": 32, "magnetic_order": "none"}, "notes_on_the_results": {"notes": ["The free electrons' plasma energy is 4.92 eV (5.2 along b, 5.1 at 40° from c and 4.4 at 29° from a). The plasmon is given for light polarised in the direction in which the crystal conducts best. That polarisation's ε₁ first rises through zero at 1.42 eV, but with an ε₂ of 28 that is too damped to count as a plasmon. That polarisation has no plasmon up to 24 eV.", "Up to 8 eV, the mean ε₂ of the transitions between bands has a local peak of 31 at 2.3 eV. For light polarised in the direction in which the crystal conducts best, the ε₂ of the transitions between bands is already over 1 at 0.3 eV, the lowest energy that is looked at, so no onset is given.", "The absorption of a small sphere of it in water has no strong, clear peak between 0.5 and 5 eV, but rises to 35 μm² per μm³ by 5 eV. The sphere's plasmon needs ε₁ near −3.5 and a small ε₂.", "From 2.86 eV to 3.93 eV, ε₁ is negative for one polarisation and positive for another, and that is the widest of several such stretches. But to count as hyperbolic it has to be larger in size than ε₂ in both, and no such range is 0.05 eV wide. Within that stretch it comes nearest at 3.55 eV, where ε is −2.9 + 23i along b and 3.1 + 24i at 36° from a."]}, "run_times": {"this_property": ["r²SCAN single point with independent-particle optics (6 atoms, 960 k-points, 79 bands, k·p interpolation between the k-points): 1.8 min on 4 vCPUs (Intel Xeon)."]}}